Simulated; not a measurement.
{"formula": "Sr2FeWO6", "space_group": "P-1", "property": "Bader charges", "method": {"name": "r²SCAN+U (U = 2.5 eV on Fe and 3 eV on W), with Bader's analysis of the density", "program": "our DFT code", "known_error": "In our tests on over 100 crystals, our DFT code's and VASP's mean charges of an element differed by 0.01 e in the median, and by about 0.3 e at most, in perchlorates, where our DFT code's match a calculation with all the electrons."}, "notes": ["A Bader charge is not an oxidation state: in a salt it's usually smaller, and in an alloy it also counts how the atoms share the space.", "Our own script averages the atoms' charges, and gives any maximum of the density on a bond between two like atoms of a non-metal or metalloid to those atoms.", "The values leave out spin–orbit coupling.", "The remaining notes are on the crystal's structure and ground state.", "In our tests on oxides, the gap in r²SCAN with a U missed measured ones by 0.5 eV on average, and was about as often too wide as too narrow.", "r²SCAN+U can choose the wrong magnetic order, or give one to a crystal that really has none.", "With a U, an order of the d orbitals can distort a crystal far more than it really does."], "caution": "The crystal's structure or ground state is in some doubt; see the notes after the results.", "values": {"mean_charges_e": {"Sr": 1.64, "Fe": 1.52, "W": 3.16, "O": -1.33}, "mean_basin_volumes_Å3": {"Sr": 15.9, "Fe": 8.9, "W": 8.4, "O": 12.9}}, "structure": {"cell": {"a": 5.563, "b": 5.621, "c": 8.093, "alpha": 90.31, "beta": 90.75, "gamma": 90.05}, "sites": [["Sr", "2i", 0.0021, 0.5013, 0.2501], ["Sr", "2i", 0.4978, 0.9963, 0.2497], ["Fe", "1a", 0, 0, 0], ["Fe", "1h", 0.5, 0.5, 0.5], ["W", "1b", 0, 0, 0.5], ["W", "1e", 0.5, 0.5, 0], ["O", "2i", 0.0045, 0.9685, 0.2635], ["O", "2i", 0.2014, 0.7209, 0.5184], ["O", "2i", 0.217, 0.3002, 0.0078], ["O", "2i", 0.2798, 0.1956, 0.491], ["O", "2i", 0.3029, 0.7759, 0.9806], ["O", "2i", 0.493, 0.5313, 0.2364]], "relaxed_in": "r²SCAN+U (U = 2.5 eV on Fe and 3 eV on W)", "starting_structure": "a calculated one from the Materials Project"}, "ground_state": {"method": "r²SCAN+U", "program": "our DFT code", "energy_above_hull_meV_per_atom": 0, "magnetic_order": "antiferromagnetic"}, "notes_on_the_results": {"notes": ["The remaining notes are on the crystal's structure and ground state.", "The crystal's relaxation began in space group C2/m with 20 atoms in the primitive cell, and didn't keep that symmetry.", "The lowest calculated mixture of competing phases rests on the fitted energy of Fe, with which that metal's compounds are usually off by 0.1 eV for each of its atoms, and seldom by over 0.3. Alloys and other metal-rich compounds of Fe are left out in r²SCAN+U, and one of them might lower the mixture."]}, "run_times": {"this_property": ["Our DFT code, r²SCAN+U single point with Bader charges (40 atoms, 96 k-points, spin-polarised): 1.8 min on 16 vCPUs (AMD EPYC)."]}}